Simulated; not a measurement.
{"formula": "La2Mg3Zn2", "space_group": "C2/m", "property": "orbital make-up of the electronic states", "method": {"name": "r²SCAN, with Löwdin's projections of the states", "program": "our DFT code", "known_error": "In our tests on 61 crystals, our DFT code and VASP agreed within 0.05 eV on a centre and 1 point on a share nine times in ten, but another choice of orbitals often changes a share by 10 to 60% of itself, and typically moves a centre by 0.1 eV, or by 0.3 for an early metal's d and 0.7 for a metal's p."}, "notes": ["Our DFT code projects the states on free atoms' orbitals, made orthogonal by Löwdin's method, and our own script averages over energy, so counts and shares are approximate.", "A shell's centre is the mean energy of the middle 80% of its filled states, over all its element's atoms, and its marks are the means around their 10% and 90% points. Its count includes its share of the bonds, so a formally empty shell has one too.", "In our tests against measurement (in arXiv:1505.05245 and arXiv:2007.11150), r²SCAN put the d states of Zn and Cd 1.6 to 3.2 eV too high.", "Energies are from the Fermi level, and states are counted down to −12 eV, or −17 for La 5d and Zn 3d. A shell may have gaps between its marks, so its centre is a mean and needn't be a level. Weight in a distant band can pull a mark far out, and the centre too.", "Densities of states are of both spins, and are converged to about 5%, except beside narrow peaks and in dips. Those at the Fermi level are averaged over about 0.1 eV, so beside a steep edge they take in its tail.", "The d shell of La is wide enough to take in part of the neighbours' states, so its weight in the filled states and at the Fermi level can be too high.", "The f shell of La is empty in the free atom, so its count is mixed in from other states, and its weight in the filled states and at the Fermi level depends much on the projection."], "caution": "Some of these results are doubtful; see the notes after them.", "values": {"filled_shells": {"La 5d": {"electrons_per_atom": 2.9, "centre_eV": -1.44, "lower_mark_eV": -4.2, "upper_mark_eV": -0.2}, "La 4f": {"electrons_per_atom": 0.1, "centre_eV": -0.9, "lower_mark_eV": -3.6, "upper_mark_eV": -0.1}, "Zn 3d": {"electrons_per_atom": 9.9, "centre_eV": -7.35, "lower_mark_eV": -7.7, "upper_mark_eV": -7.1}}, "states_at_the_fermi_level_per_eV_per_atom": 0.57, "mean_states_per_eV_per_atom_in_ranges_from_the_fermi_level": {"−1.5 to 0 eV": 0.64, "−0.3 to 0 eV": 0.73, "0 to 0.3 eV": 0.57, "0 to 1.5 eV": 0.78}, "shares_at_the_fermi_level_percent": {"La 5d": 53, "La 4f": 6, "the rest": 41}, "states_at_the_fermi_level_per_eV_per_atom_of_its_element": {"La 5d": 1.05, "La 4f": 0.11, "Zn 3d": 0.009}}, "structure": {"cell": {"a": 10.046, "b": 4.763, "c": 7.454, "beta": 95.23}, "sites": [["La", "4i", 0.3576, 0, 0.6549], ["Mg", "2a", 0, 0, 0], ["Mg", "4i", 0.3295, 0, 0.1379], ["Zn", "4i", 0.0581, 0, 0.6525]], "relaxed_in": "r²SCAN", "starting_structure": "a calculated one from the Alexandria database"}, "ground_state": {"method": "r²SCAN", "program": "our DFT code", "energy_above_hull_meV_per_atom": 53, "magnetic_order": "none"}, "notes_on_the_results": {"notes": ["Within 1.5 eV of the Fermi level the density of states, per eV and atom and averaged over about 0.1 eV, is highest (1.08) at +1.25 eV. Within 1.5 eV of the Fermi level it is lowest (0.38) at −1.40 eV.", "The rest of the states lies in shells that aren't named, such as most elements' outer s, or in no orbital, as between the atoms. At the Fermi level it is so large that the named shells are a poor description. Most metals' empty p shells aren't projected on, so their neighbours' counts and shares take in part of that weight."]}, "run_times": {"this_property": ["Our DFT code, r²SCAN single point with density of states (7 atoms, 320 k-points, 2,025-point k-mesh for the density of states): 26 s on 16 vCPUs (AMD EPYC)."]}}